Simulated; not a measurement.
{"formula": "Ac3CmZr4O14", "space_group": "R-3m", "property": "refractive index and optical absorption", "method": {"name": "r²SCAN by independent particles, moved to HSE06's gap, without excitons, local fields, phonons or spin–orbit coupling", "program": "dft", "known_error": "We have no test on magnets, and in our tests on 54 other crystals with direct gaps over 1.2 eV, it missed the refractive index measured below the gap by 3% on average."}, "notes": ["In a magnet one shift for all transitions is crude, and those within an ion's own shell, which colour many such crystals, are missing. If p, d or f levels of Cm form a band edge, spin–orbit coupling mixes them, which can brighten a weak or forbidden transition, though not one that parity forbids. r²SCAN misplaces the f levels of Cm, so the transitions from or to them are unreliable.", "Spin–orbit coupling, which is left out, narrows the band gap by an estimated 0.30 eV, and may move the onsets by as much.", "The onsets share the error of HSE06's gap. We have no test on such magnets, and in our tests on four magnetic dioxides of actinides HSE06 missed the measured gap by 0.3 eV on average.", "The remaining notes are on the crystal's structure and ground state.", "Nearly all the compounds of Cm from which the hull is built are copies of like elements' compounds, so a missing competing phase is likelier than usual.", "The gap in r²SCAN is typically 20 to 30% too narrow, by our tests.", "With spin–orbit coupling a gap in r²SCAN is usually too narrow, so it needn't be nearer the real one than the gap without.", "r²SCAN can choose the wrong magnetic order, or give one to a crystal that really has none."], "caution": "The crystal's structure or ground state is in some doubt; see the notes after the results.", "values": {"refractive_index_at_long_wavelengths": 2.01, "electronic_permittivity": 4.05, "refractive_index_at_589_nm": 2.05, "refractive_index_at_589_nm_by_polarisation": {"across c": 2.04, "along c": 2.05}, "birefringence_at_long_wavelengths": 0.006, "birefringence_at_589_nm": 0.007, "abbe_number": 43, "onset_of_direct_absorption_at_1_per_μm_eV": 5.61, "onset_above_band_gap_eV": 0.66, "onset_of_direct_absorption_at_10_per_μm_eV": 6.44, "direct_absorption_at_589_nm_per_μm": 0, "efficiency_of_an_ideal_solar_cell_0.5_μm_thick_by_direct_absorption_percent": 0.0}, "structure": {"cell": {"a": 7.728, "c": 18.924}, "sites": [["Ac", "9d", 0.5, 0, 0.5], ["Cm", "3a", 0, 0, 0], ["Zr", "3b", 0, 0, 0.5], ["Zr", "9e", 0.5, 0, 0], ["O", "6c", 0, 0, 0.1191], ["O", "18h", 0.1358, 0.8642, 0.4429], ["O", "18h", 0.1371, 0.8629, 0.6921]], "relaxed_in": "r²SCAN", "starting_structure": "a guess, made by putting other elements into another crystal's structure, with its cell estimated from like compounds, by learned potentials and a fit to DFT's volumes"}, "ground_state": {"method": "r²SCAN", "program": "dft", "energy_above_hull_meV_per_atom": 2, "magnetic_order": "ferromagnetic", "kind_of_order_is_decided_in_this_method": false}, "notes_on_the_results": {"notes": ["Every transition is moved up by 1.31 eV, which makes the least direct gap 5.09 eV, as in HSE06. The band gap in HSE06 is 4.95 eV, and without phonons nothing is absorbed between the two.", "The transition across r²SCAN's least direct gap, at Γ, is weak: its Kane energy 2|p|²/m is 0.12 eV, as a mean over polarisations (0.00 across c and 0.37 along c). The first transition at that point whose mean Kane energy is 1 eV or more lies 1.31 eV higher.", "Direct absorption that is under 1 per μm, but can still matter in a thick piece, begins at the least direct gap of 5.09 eV.", "The polarisations' onsets lie close together: their spread, from where one reaches 1 per μm to where all do, is 0.04 eV.", "Up to 12 eV, the mean ε₂, smoothed by 0.1 eV, has peaks of 6.6 at 7.2 eV and 5.8 at 10.7 eV.", "The remaining notes are on the crystal's structure and ground state.", "The magnetic order is undecided, since the lowest states are too close to rank with confidence. The spins lie 7.7 Å or more apart and hardly couple, so they would be paramagnetic at all but the lowest temperatures.", "The gap depends on the order: in r²SCAN and on the same k-points, another state, with opposed spins and no net moment, has a gap that is 0.06 eV wider."]}, "run_times": {"this_property": ["HSE06 single point with band energies (22 atoms, 16 k-points, bands at 3 k-points, spin-polarised): 6.0 min on 32 vCPUs (Intel Xeon).", "r²SCAN single point with independent-particle optics, 2 runs (22 atoms, 128 k-points, spin-polarised): 47 s (1 k-point for the optics, 108 empty bands) and 41 min (137 empty bands, k·p interpolation between the k-points) on 16 vCPUs (Intel Xeon).", "Together these used 14 vCPU-hours."]}}